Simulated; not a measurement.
{"material": "amorphous SiO₂/largely crystalline HfO₂ with an oxide layer of 50% Lu and 50% Pm", "family": "dipole layers between amorphous silica and largely crystalline hafnia", "design": {"dopant": "Lu", "codopant": "Pm", "share": 50}, "added_cations_1e14_per_cm2": {"Lu": 3.63, "Pm": 3.63}, "method": "Learned potentials made this structure. NEP89 quenched the two films, and PET-MAD relaxed them, and then, with every mass set to 25 u, melted the middle of the stack at 5000 K, held it at 3200 K for 4.5 ps, cooled it to 1400 K in 9 ps and then to 100 K, and relaxed it. r²SCAN in our DFT code at 500 eV (PAW, Γ point, dipole correction) then relaxed it for up to 12 steps, towards 0.12 eV/Å. Atoms tagged 0 stayed where the potentials put them, and those tagged 2 moved as one body. The undoped stacks' and crystalline oxides' values were calculated beforehand in our DFT code, with the same PAW files. A threshold shift is the vacuum step of a blank, which is the same stack with a layer of HfO₂, less this stack's. The learned potential is poor for open 4f shells, so it melted La in place of Pm, and only the DFT relaxation tells the two apart. There Pm is trivalent, with its 4f electrons held in the core, so their levels are left out of the gap.", "check_against_measurements": "This method missed its check: for six elements, differences between mean shifts were 0.32 V off, where 0.25 was allowed and predicting no change gives 0.44. That supports a large change's direction, and not its size. The other quantities are unchecked. No measured shift was compared for Lu. No measured shift was compared for Pm.", "limits": "There is no silicon channel, gate metal or fixed charge, and the layer was put at the interface by hand. The potentials have no explicit long-range electrostatics. PET-MAD's energies favour large dipoles more than r²SCAN's do, so it probably exaggerates differences between layers. The slab's free faces can set its gap. The melt's height is fixed by an assumed volume for each oxide, which the added thickness mostly repeats.", "note": "This is one small glass. Its step scatters from glass to glass by 0.6 to 1.2 V, depending on the layer, so only the mean of many is a prediction. A state's shares are as our DFT code divides it among the atoms, and another division would give other shares.", "caution": "Some of these results are doubtful; see the notes after them.", "zero_of_the_shifts": "The blank only adds HfO₂ to HfO₂, which should shift nothing, yet its vacuum step lies 0.26 ± 0.05 V from that of the stack with no layer, for an unknown cause. So the zero of these shifts is unsure by about that much, and those from the blank were mostly more negative than the measured ones.", "threshold_shift_of_all_cells_V": {"mean": -0.48, "standard_error": 0.073, "cells": 127, "mean_from_the_stack_with_no_layer": -0.215}, "r2SCAN": {"vacuum_step_hafnia_less_silica_eV": -0.516, "slab_gap_eV": 3.986, "highest_filled_state_shares": {"Si": 0.01, "O": 0.91, "Hf": 0.02, "Pm": 0.0, "Lu": 0.06}, "lowest_empty_state_shares": {"Si": 0.17, "O": 0.63, "Hf": 0.02, "Pm": 0.13, "Lu": 0.04}, "threshold_shift_V": -1.085, "largest_force_left_eV_per_angstrom": 0.156, "dopants": {"Lu": {"effective_coordination_number": 5.05, "oxygen_bond_angstrom": 2.217, "share_of_its_oxygens_on_Si": 0.5, "share_of_its_oxygens_on_Hf": 0.39}, "Pm": {"effective_coordination_number": 5.5, "oxygen_bond_angstrom": 2.383, "share_of_its_oxygens_on_Si": 0.58, "share_of_its_oxygens_on_Hf": 0.47}}, "Si_O_Si_bridges": 41, "oxygens_on_one_Si": 15, "O_O_bonds": 0}, "structure_from_the_learned_potentials": {"cell_angstrom": [10.5, 10.5, 29.0], "elements": "Si Si Si Si O Si O O O O O O O O Si O Si O O O O Si Si O Si O Si Si O Si O Si O O Si O O Si Si O Si O O O Si O Si O O O O O O O O Si O O O Si O O O O O O Si O O O Si O O O O Hf Hf Hf O O Hf O Hf O Hf O O Hf O O Hf Hf O O Hf Hf O O Hf Hf O O O O Hf O O Hf O Hf O O Hf O O O O O O O Hf O O O O Hf Hf O O O O O Hf Hf O O O O O O O O Hf Hf Pm O O O O Lu O Lu O Lu O Pm O O O Pm Pm O Lu O", "tags": "10110101010010101001100110010000001010010001110011011111001011010101111012222222211112211112212111111122111221212121221211121121221112221212222211111111111111111111", "positions_angstrom": [[5.783, 1.22, 10.833], [0.029, 0.477, 6.142], [5.999, 0.85, 16.055], [1.817, 0.575, 9.773], [0.359, 4.674, 5.503], [7.985, 4.234, 11.59], [9.82, 3.483, 7.525], [7.222, 0.762, 11.373], [0.684, 6.24, 7.713], [6.854, 8.586, 11.335], [0.181, 1.954, 5.491], [3.672, 9.9, 7.795], [0.365, 6.461, 10.338], [10.15, 7.222, 5.514], [4.701, 3.784, 9.44], [7.643, 7.976, 5.592], [10.491, 5.623, 9.001], [6.54, 6.491, 7.39], [8.519, 3.264, 5.222], [5.386, 0.102, 9.701], [0.787, 6.651, 12.845], [5.299, 6.483, 8.402], [2.772, 0.63, 7.193], [2.992, 9.976, 10.234], [7.936, 9.774, 11.244], [7.267, 3.893, 7.445], [9.726, 9.904, 8.663], [3.834, 5.999, 14.519], [4.418, 3.445, 7.894], [9.18, 8.419, 6.019], [9.658, 9.838, 5.343], [4.358, 3.107, 6.324], [4.987, 6.878, 5.312], [2.139, 1.494, 8.421], [1.717, 3.452, 10.49], [1.559, 10.446, 6.351], [4.782, 1.385, 12.098], [0.732, 6.16, 6.083], [6.57, 6.749, 5.802], [4.916, 7.976, 9.163], [3.713, 6.039, 5.974], [9.44, 8.628, 7.638], [3.912, 6.239, 7.578], [5.684, 2.684, 10.101], [4.3, 9.509, 9.244], [3.505, 1.631, 14.364], [8.556, 4.02, 8.4], [9.779, 0.637, 7.587], [4.824, 10.242, 16.368], [7.938, 3.26, 12.897], [2.232, 6.563, 5.581], [1.508, 1.837, 10.766], [5.369, 5.284, 9.481], [9.115, 9.534, 12.322], [8.313, 3.587, 10.032], [0.378, 5.604, 11.738], [7.074, 5.351, 5.152], [8.817, 5.601, 8.723], [9.32, 5.215, 12.046], [9.993, 3.36, 5.914], [0.738, 4.176, 9.393], [3.449, 4.423, 14.637], [3.708, 4.437, 5.626], [0.609, 10.031, 9.511], [3.584, 1.677, 6.235], [7.549, 0.454, 16.404], [7.146, 3.866, 5.82], [3.269, 3.778, 10.203], [4.175, 9.645, 13.366], [8.544, 9.872, 9.712], [4.542, 0.682, 13.582], [5.812, 2.971, 5.59], [0.746, 0.368, 20.216], [0.766, 6.687, 23.796], [7.77, 6.686, 23.788], [4.269, 0.068, 22.318], [6.019, 2.732, 23.418], [7.769, 0.069, 22.32], [6.019, 4.203, 22.026], [9.521, 6.731, 21.833], [9.518, 2.732, 23.425], [5.398, 6.006, 15.008], [4.295, 9.894, 18.266], [7.858, 0.369, 20.181], [1.037, 9.547, 18.679], [6.02, 6.73, 21.833], [9.52, 4.203, 22.034], [6.176, 6.784, 19.617], [5.728, 8.499, 18.661], [4.291, 6.039, 20.05], [0.861, 6.769, 16.124], [7.77, 5.317, 22.315], [7.765, 3.88, 23.846], [7.817, 5.507, 20.174], [0.769, 5.319, 22.321], [7.937, 4.322, 18.055], [6.551, 5.823, 17.914], [9.505, 5.647, 18.079], [0.753, 4.234, 18.282], [2.55, 1.893, 19.636], [4.27, 2.918, 19.777], [7.573, 2.874, 19.436], [2.516, 1.483, 21.836], [2.518, 9.456, 22.034], [9.513, 1.636, 19.627], [9.636, 0.077, 18.226], [2.313, 3.054, 17.842], [0.767, 0.07, 22.321], [6.021, 1.48, 21.835], [7.597, 9.655, 18.315], [2.515, 6.734, 21.837], [7.76, 4.35, 16.0], [4.269, 5.318, 22.317], [9.603, 6.368, 15.183], [4.271, 6.684, 23.791], [0.412, 8.763, 14.455], [9.518, 9.454, 22.029], [4.27, 3.877, 23.844], [4.2, 0.332, 20.161], [6.02, 9.452, 22.029], [5.894, 1.848, 19.852], [8.116, 8.443, 16.847], [0.624, 8.018, 19.903], [0.768, 1.437, 23.796], [1.265, 4.242, 11.853], [9.51, 6.79, 19.776], [2.519, 2.731, 23.421], [8.015, 8.073, 19.626], [7.767, 9.128, 23.846], [0.766, 9.129, 23.846], [0.784, 5.451, 20.164], [2.657, 6.969, 15.184], [2.418, 6.764, 19.684], [2.518, 7.982, 23.422], [4.27, 9.126, 23.845], [0.769, 3.88, 23.848], [7.428, 7.43, 13.94], [7.769, 1.437, 23.795], [6.021, 0.563, 18.368], [4.268, 1.435, 23.79], [2.519, 4.204, 22.032], [9.518, 1.483, 21.839], [6.019, 7.98, 23.418], [9.518, 7.981, 23.419], [2.312, 8.477, 13.165], [2.46, 0.447, 18.127], [3.914, 6.676, 13.007], [5.643, 2.409, 16.391], [0.364, 1.935, 15.212], [9.409, 7.707, 13.368], [6.725, 5.221, 11.774], [2.31, 2.826, 15.678], [0.864, 4.574, 16.108], [6.026, 7.077, 12.474], [0.741, 2.842, 19.872], [9.756, 10.382, 15.718], [1.769, 6.088, 17.909], [0.517, 8.543, 17.043], [9.6, 3.006, 17.948], [9.635, 3.862, 14.681], [5.808, 3.526, 14.453], [5.993, 0.92, 14.36], [7.403, 6.697, 15.91], [2.898, 8.485, 18.79]]}, "structure_after_r2SCAN": {"cell_angstrom": [10.5, 10.5, 29.0], "elements": "Si Si Si Si O Si O O O O O O O O Si O Si O O O O Si Si O Si O Si Si O Si O Si O O Si O O Si Si O Si O O O Si O Si O O O O O O O O Si O O O Si O O O O O O Si O O O Si O O O O Hf Hf Hf O O Hf O Hf O Hf O O Hf O O Hf Hf O O Hf Hf O O Hf Hf O O O O Hf O O Hf O Hf O O Hf O O O O O O O Hf O O O O Hf Hf O O O O O Hf Hf O O O O O O O O Hf Hf Pm O O O O Lu O Lu O Lu O Pm O O O Pm Pm O Lu O", "tags": "10110101010010101001100110010000001010010001110011011111001011010101111012222222211112211112212111111122111221212121221211121121221112221212222211111111111111111111", "positions_angstrom": [[5.714, 1.205, 10.716], [0.029, 0.477, 6.142], [5.896, 0.932, 15.673], [1.818, 0.53, 9.752], [0.359, 4.674, 5.503], [7.976, 4.311, 11.49], [9.82, 3.483, 7.525], [7.081, 0.75, 11.414], [0.684, 6.24, 7.713], [7.33, 8.471, 11.198], [0.181, 1.954, 5.491], [3.672, 9.9, 7.795], [0.385, 6.428, 10.356], [10.15, 7.222, 5.514], [4.704, 3.78, 9.431], [7.643, 7.976, 5.592], [10.503, 5.607, 9.006], [6.54, 6.491, 7.39], [8.519, 3.264, 5.222], [5.446, 0.07, 9.567], [0.877, 6.556, 12.837], [5.299, 6.483, 8.402], [2.772, 0.63, 7.193], [3.011, 9.945, 10.219], [8.021, 9.92, 11.276], [7.267, 3.893, 7.445], [9.726, 9.904, 8.663], [3.783, 5.888, 13.965], [4.418, 3.445, 7.894], [9.18, 8.419, 6.019], [9.658, 9.838, 5.343], [4.358, 3.107, 6.324], [4.987, 6.878, 5.312], [2.139, 1.494, 8.421], [1.726, 3.379, 10.462], [1.559, 10.446, 6.351], [4.504, 1.29, 11.772], [0.732, 6.16, 6.083], [6.57, 6.749, 5.802], [4.92, 7.958, 9.191], [3.713, 6.039, 5.974], [9.44, 8.628, 7.638], [3.912, 6.239, 7.578], [5.727, 2.692, 10.044], [4.307, 9.494, 9.226], [3.004, 0.894, 13.891], [8.556, 4.02, 8.4], [9.779, 0.637, 7.587], [4.787, 10.198, 15.792], [7.808, 3.287, 12.738], [2.232, 6.563, 5.581], [1.451, 1.775, 10.737], [5.352, 5.278, 9.468], [9.114, 9.858, 12.473], [8.314, 3.571, 9.99], [0.469, 5.513, 11.741], [7.074, 5.351, 5.152], [8.817, 5.601, 8.723], [9.403, 5.113, 11.989], [9.993, 3.36, 5.914], [0.755, 4.158, 9.386], [3.507, 4.282, 14.116], [3.708, 4.437, 5.626], [0.673, 9.929, 9.42], [3.584, 1.677, 6.235], [7.495, 0.556, 15.765], [7.146, 3.866, 5.82], [3.277, 3.701, 10.184], [4.523, 9.372, 12.857], [8.643, 10.131, 9.77], [4.409, 0.469, 13.218], [5.812, 2.971, 5.59], [0.721, 0.472, 19.565], [0.729, 6.796, 23.151], [7.732, 6.795, 23.144], [4.232, 0.177, 21.673], [5.981, 2.841, 22.774], [7.731, 0.178, 21.675], [5.981, 4.312, 21.381], [9.483, 6.84, 21.188], [9.48, 2.841, 22.78], [5.385, 6.027, 14.349], [4.22, 9.93, 17.667], [7.805, 0.452, 19.538], [0.971, 9.631, 18.006], [5.982, 6.839, 21.188], [9.482, 4.312, 21.389], [6.116, 6.908, 19.028], [5.696, 8.608, 18.093], [4.238, 6.144, 19.433], [0.748, 6.818, 15.404], [7.732, 5.426, 21.67], [7.727, 3.989, 23.201], [7.787, 5.6, 19.54], [0.732, 5.428, 21.676], [7.862, 4.438, 17.614], [6.439, 5.911, 17.361], [9.431, 5.759, 17.456], [0.713, 4.332, 17.622], [2.477, 1.969, 18.986], [4.203, 2.997, 19.155], [7.538, 2.935, 18.907], [2.478, 1.592, 21.191], [2.48, 9.565, 21.39], [9.478, 1.73, 18.981], [9.596, 0.181, 17.586], [2.24, 3.095, 17.206], [0.729, 0.179, 21.676], [5.983, 1.589, 21.19], [7.574, 9.754, 17.733], [2.477, 6.843, 21.192], [7.583, 4.359, 15.569], [4.231, 5.427, 21.672], [9.403, 6.328, 14.66], [4.233, 6.794, 23.146], [0.404, 8.593, 14.021], [9.48, 9.563, 21.384], [4.232, 3.986, 23.199], [4.194, 0.419, 19.517], [5.982, 9.561, 21.384], [5.814, 1.929, 19.196], [8.154, 8.537, 16.324], [0.602, 8.132, 19.288], [0.73, 1.546, 23.151], [1.32, 4.14, 11.843], [9.496, 6.926, 19.132], [2.481, 2.84, 22.776], [7.973, 8.172, 19.046], [7.73, 9.237, 23.201], [0.728, 9.238, 23.202], [0.728, 5.549, 19.525], [2.744, 6.92, 14.744], [2.358, 6.836, 19.02], [2.48, 8.091, 22.778], [4.232, 9.236, 23.2], [0.731, 3.989, 23.204], [7.36, 7.806, 13.712], [7.731, 1.546, 23.15], [5.972, 0.659, 17.66], [4.23, 1.544, 23.145], [2.481, 4.313, 21.387], [9.48, 1.592, 21.194], [5.981, 8.089, 22.774], [9.48, 8.09, 22.774], [2.415, 8.447, 12.957], [2.419, 0.52, 17.477], [3.759, 6.595, 12.468], [5.42, 2.469, 16.013], [0.208, 1.83, 14.765], [9.248, 7.662, 12.855], [6.86, 5.449, 11.646], [2.208, 2.629, 15.084], [0.83, 4.578, 15.454], [5.914, 7.317, 12.324], [0.683, 2.946, 19.223], [9.595, 10.277, 15.034], [1.686, 6.164, 17.256], [0.417, 8.531, 16.475], [9.51, 3.142, 17.31], [9.467, 3.728, 14.475], [5.864, 3.627, 14.164], [5.713, 1.133, 13.967], [7.412, 6.754, 15.482], [2.837, 8.544, 18.132]]}, "notes_on_the_results": {"known_limit": "Where our DFT code holds a lanthanide's 4f shell in the core, it uses pslibrary's PAW files with an added f projector. That projector was set by agreement with VASP, so a repeat in VASP isn't wholly independent. "}, "run_times": ["melt and quench of 2 cells with the learned potential PET-MAD, 64 runs (164 atoms): 2,799 to 5,466 s each on 4 vCPUs (AMD EPYC, Intel Xeon).", "r²SCAN relaxation in our DFT code, 128 runs (164 atoms): 192 to 1,588 s each on 16 vCPUs (AMD EPYC, Intel Xeon).", "HSE06 single point in our DFT code, 4 runs (164 atoms): 889 to 1,066 s each on 16 vCPUs (Intel Xeon)."]}